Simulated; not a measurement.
{"formula": "Sr2CaInO", "space_group": "P4/mmm", "property": "orbital make-up of the electronic states", "method": {"name": "r²SCAN+rVV10, with Löwdin's projections of the states", "program": "our DFT code", "known_error": "In our tests on 61 crystals, our DFT code and VASP agreed within 0.05 eV on a centre and 1 point on a share nine times in ten, but another choice of orbitals often changes a share by 10 to 60% of itself, and typically moves a centre by 0.1 eV, or by 0.3 for an early metal's d and 0.7 for a metal's p."}, "notes": ["Our DFT code projects the states on free atoms' orbitals, made orthogonal by Löwdin's method, and our own script averages over energy, so counts and shares are approximate.", "A shell's centre is the mean energy of the middle 80% of its filled states, over all its element's atoms, and its marks are the means around their 10% and 90% points. Its count includes its share of the bonds, so a formally empty shell has one too.", "What a shell has below the lowest energy that is counted, as in the 2s bands of N, O and F, is left out, so its count can be short.", "Energies are from the Fermi level, and states are counted down to −12 eV, or −17 for In 5s. A shell may have gaps between its marks, so its centre is a mean and needn't be a level. Weight in a distant band can pull a mark far out, and the centre too.", "Densities of states are of both spins, and are converged to about 5%, except beside narrow peaks and in dips. Those at the Fermi level are averaged over about 0.1 eV, so beside a steep edge they take in its tail.", "The rest of the states lies in shells that aren't named, such as most elements' outer s, or in no orbital, as between the atoms. Most metals' empty p shells aren't projected on, so their neighbours' counts and shares take in part of that weight.", "The empty d shells of Sr and Ca are projected on for the shares, and not for the counts.", "The d shells of Sr and Ca are wide enough to take in part of the neighbours' states, so their weight at the Fermi level can be too high.", "These states are calculated without spin–orbit coupling, which would split In 5p."], "structure": {"cell": {"a": 5.282, "c": 4.681}, "sites": [["Sr", "2e", 0, 0.5, 0.5], ["Ca", "1a", 0, 0, 0], ["In", "1c", 0.5, 0.5, 0], ["O", "1b", 0, 0, 0.5]], "relaxed_in": "r²SCAN+rVV10", "starting_structure": "a calculated one from the Alexandria database"}, "values": {"filled_shells": {"In 5s": {"electrons_per_atom": 1.6, "centre_eV": -4.97, "lower_mark_eV": -5.5, "upper_mark_eV": -3.7}, "In 5p": {"electrons_per_atom": 3.6, "centre_eV": -0.76, "lower_mark_eV": -1.6, "upper_mark_eV": -0.2}, "O 2p": {"electrons_per_atom": 5.4, "centre_eV": -4.11, "lower_mark_eV": -4.7, "upper_mark_eV": -3.7}}, "states_at_the_fermi_level_per_eV_per_atom": 0.41, "mean_states_per_eV_per_atom_in_ranges_from_the_fermi_level": {"−1.5 to 0 eV": 0.58, "−0.3 to 0 eV": 0.75, "0 to 0.3 eV": 0.3, "0 to 1.5 eV": 0.21}, "shares_at_the_fermi_level_percent": {"In 5p": 48, "Sr 4d": 34, "Ca 3d": 12, "In 5s": 1, "the rest": 5}, "states_at_the_fermi_level_per_eV_per_atom_of_its_element": {"Sr 4d": 0.35, "Ca 3d": 0.24, "In 5s": 0.011, "In 5p": 0.99, "O 2p": 0.009}}, "ground_state": {"method": "r²SCAN+rVV10", "program": "our DFT code", "energy_above_hull_meV_per_atom": 43, "magnetic_order": "none"}, "notes_on_the_results": {"notes": ["Within 1.5 eV of the Fermi level the density of states, per eV and atom and averaged over about 0.1 eV, is highest (1.00) at −0.25 eV. It stays above half of that from −0.42 to −0.08 eV. Within 1.5 eV of the Fermi level it is lowest (0.064) at +0.95 eV."]}, "run_times": {"this_property": ["Our DFT code, r²SCAN+rVV10 single point with density of states, 2 runs (5 atoms, 392 k-points, 2,366-point k-mesh for the density of states): 10 to 11 s each on 16 vCPUs (AMD EPYC).", "Of these, the runs added for the analysis of the shells (methods run: r²SCAN+rVV10) used 2.9 vCPU-minutes.", "Of these, the runs added for the analysis of the Fermi level (methods run: r²SCAN+rVV10) used 2.7 vCPU-minutes.", "A calculation may also rest on runs that weren't added for it."]}}